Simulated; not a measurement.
{"formula": "SrSO4", "space_group": "Pnma", "property": "the elastic constants, and the bulk, shear and Young's moduli", "method": {"name": "small strains, starting from the crystal as relaxed in RPBE", "program": "our DFT code", "run_in": "RPBE", "as_run": ["Our DFT code strained the relaxed crystal, in RPBE."], "in_general": "The cell is strained slightly along each independent direction, its atoms are relaxed, and the elastic constants are read from the stresses, in the ground state's own method and magnetic order. The moduli are Hill's means for a dense polycrystal at 0 K. They say how a perfect crystal gives at first, and nothing of when it yields or breaks. Our DFT code, VASP or ABINIT gives the forces and stresses, and our own scripts fit the constants to them. Outside our DFT code they also relax the atoms, and they correct VASP's stress for its cutoff."}, "notes": ["Our DFT code strained the relaxed crystal, in RPBE."], "caution": "Some of these results are doubtful; see the notes after them.", "structure": {"cell": {"a": 8.605, "b": 5.598, "c": 7.1}, "sites": [["Sr", "4c", 0.1865, 0.25, 0.1578], ["S", "4c", 0.0586, 0.25, 0.6819], ["O", "4c", 0.1868, 0.25, 0.5393], ["O", "4c", 0.4025, 0.25, 0.9066], ["O", "8d", 0.0752, 0.0309, 0.806]], "relaxed_in": "RPBE", "starting_structure": "a measured one from the Crystallography Open Database"}, "values": {"bulk_modulus_in_GPa": null, "shear_modulus_in_GPa": null, "Young's_modulus_in_GPa": null}, "notes_on_the_results": {"notes": ["Stiffness: a strain of about 1% moves atoms by up to 0.25 Å, too far for the stresses to be taken as linear in it, so there are no reliable elastic constants. The crystal is very soft along that motion, or unstable. Atoms of the site Sr move furthest, one of them roughly along b, under the strain ε₁ = +1%, ε₄ = +1.5% (x along a and y in the plane of a and b).", "A linear fit to the stresses all the same gives, in GPa, C₁₁ = 79.2, C₁₂ = 30.7, C₁₃ = 39.0, C₂₂ = 65.0, C₂₃ = 33.3, C₃₃ = 72.7, C₄₄ = 9.5, C₅₅ = 26.2, C₆₆ = 10.3 (atoms relaxed under strains of about 1%, x along a and y in the plane of a and b). Hill's mean of those gives a bulk modulus of 46.7 GPa and a shear modulus of 15.6 GPa. These numbers may be far off, and don't count as results."]}, "run_times": {"this_calculation": ["Our DFT code, RPBE relaxation in a fixed cell for the elastic constants, 6 runs (24 atoms, 60 k-points): from 41 s (11 steps) to 2.6 min (18 steps) on 16 vCPUs, summing to 7.8 min."]}}